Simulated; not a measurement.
{"material": "amorphous Sb₂₈Ge₂₁Si₆Te₄₅", "family": "selector and phase-change alloys", "design": {"base": "Te", "second": "Ge", "second_percent": 21, "third": "Sb", "third_percent": 28, "fourth": "Si", "fourth_percent": 6}, "nominal_atomic_percent": {"Ge": 21.0, "Sb": 28.0, "Si": 6.0, "Te": 45.0}, "method": "A learned potential (a NEP) cooled 6 melts of about 100 atoms (starting temperature 1200 K) at 0.7 K/ps, under 0.3 GPa, and another, PET-MAD, annealed them. r²SCAN+rVV10 then relaxed each glass's atoms and volume at 0 K. The melts were cooled under a load, which was chosen to bring six trial glasses near their measured densities. So fast a quench leaves more disorder than a real glass has, and the composition may really crystallise or unmix. The cells were relaxed in r²SCAN+rVV10 at one k-point, without spin, first by VASP and then more tightly by our DFT code, which moved a cell's atoms by up to 0.27 Å. The density, the neighbours, the spectrum and HSE06's levels are our DFT code's, of the cells as it left them. The moduli, the formation energy and any dielectric constant are VASP's, of the cells as VASP had left them. A cell counts as relaxed if no force is over 0.15 eV/Å. A learned potential proposes how the ions follow a strain or a field, and directions in which it slides are pinned. That can leave one cell's modulus a fifth too high. The moduli are Voigt's averages, an upper bound. Neighbours are counted within 0.4 Å of the sum of their covalent radii but not across four-membered rings, and their means are over the atoms. The mean bond length averages each kind of bond's median. The formation energy is from the elements' crystals and molecules, whose runs had their own cutoff and k-meshes, with no correction. The electrons' responses are plain r²SCAN's. The spectrum is our DFT code's, of independent electrons on a 2×2×2 mesh, with the empty bands raised by HSE06's shift. Tauc's line is fitted where α is 100,000 to 400,000 per cm. The index is at 1550 nm, from that spectrum alone. The index leaves out the defects' absorption, below the Tauc gap or under 0.25 eV in r²SCAN. A nearly gapless cell's index can be a fifth from the others'. In plain r²SCAN the mean gap of the cells is 0.45 eV at Γ, but 0.25 eV on the spectrum's mesh, so a gap at Γ can overstate a cell's band gap.", "check_against_measurements": {"summary": "Against measurements on chalcogenide films and glasses, this method's mean error, and its root-mean-square error in a change, were: density 3% low and 4% (32 cases, and 1 with no value); Young's modulus 14% low and 20% (32 cases); index 7% high and 11% (18 cases); dielectric constant κ 4% high and 24% (8 cases, and 2 with no value); Tauc gap 22% low and 29% (27 cases). Over amorphous materials of all sorts, they were 1% high and 2% for 50 bond lengths, and 1% high and 13% for 53 coordination numbers. Between like materials the Tauc gap did no better than predicting no change. There were too few cases to judge dielectric constant κ. No formation energy or thermal conductivity was compared. The check didn't have our DFT code's relaxation, spectra and levels, so the errors with those are untested.", "properties": {"density": {"bar": "met", "least_change_taken_as_resolved": "10%"}, "Young's modulus": {"bar": "missed, with an error in a change of 20%, against a bar of 13% and 44% for predicting no change", "least_change_taken_as_resolved": "22%"}, "refractive index": {"bar": "missed, with an error in a change of 11%, against a bar of 3.5% and 22% for predicting no change", "least_change_taken_as_resolved": "13%"}, "mean bond length": {"bar": "missed, with an error in a change of 2.7% among films, against a bar of 2% and 22% for predicting no change", "least_change_taken_as_resolved": "4%"}, "mean coordination number": {"bar": "missed, with an error in a change of 13% (15% among films), against a bar of 10% and 69% for predicting no change", "least_change_taken_as_resolved": "17%"}}, "failed": {"Tauc gap, between like materials": "an error in a change of 29%, against a bar of 9% and 24% for predicting no change"}}, "density_g_per_cm3": {"mean": 5.543, "standard_error": 0.024, "cells": 6}, "youngs_modulus_gpa": null, "refractive_index": null, "static_dielectric_constant": {"mean": 28.859, "standard_error": 1.539, "cells": 3}, "tauc_gap_ev": {"mean": 0.564, "standard_error": 0.035, "cells": 6}, "mean_coordination": {"mean": 2.89, "standard_error": 0.016, "cells": 6}, "mean_bond_length_angstrom": {"mean": 2.733, "standard_error": 0.007, "cells": 6}, "formation_energy_ev_per_atom": {"mean": 0.055, "standard_error": 0.003, "cells": 6}, "reuss_lower_bound_on_youngs_modulus_gpa": null, "neighbours": {"Ge": {"Ge": {"number": 0.508, "median_distance_angstrom": 2.519}, "Sb": {"number": 0.802, "median_distance_angstrom": 2.702}, "Si": {"number": 0.143, "median_distance_angstrom": 2.425}, "Te": {"number": 2.143, "median_distance_angstrom": 2.692}}, "Sb": {"Ge": {"number": 0.601, "median_distance_angstrom": 2.702}, "Sb": {"number": 1.024, "median_distance_angstrom": 2.913}, "Si": {"number": 0.119, "median_distance_angstrom": 2.619}, "Te": {"number": 1.405, "median_distance_angstrom": 2.876}}, "Si": {"Ge": {"number": 0.5, "median_distance_angstrom": 2.425}, "Sb": {"number": 0.556, "median_distance_angstrom": 2.619}, "Si": {"number": 0.278, "median_distance_angstrom": 2.358}, "Te": {"number": 2.667, "median_distance_angstrom": 2.533}}, "Te": {"Ge": {"number": 1.0, "median_distance_angstrom": 2.692}, "Sb": {"number": 0.874, "median_distance_angstrom": 2.876}, "Si": {"number": 0.356, "median_distance_angstrom": 2.533}, "Te": {"number": 0.022, "median_distance_angstrom": 2.883}}}, "spectrum": {"note": "Near and below the gap it includes the defect states that so fast a quench leaves. There one cell's transition can dominate, and so coarse a mesh can exaggerate it.", "photon_energy_ev": [0.1, 0.6, 1.1, 1.6, 2.1, 2.6, 3.1, 3.6], "epsilon_2": [0.0, 4.595, 8.624, 13.87, 17.306, 18.286, 17.67, 15.995]}, "each_cells_hse06_gap_between_levels_at_gamma_ev": [0.77, 0.827, 0.509, 0.876, 0.377, 0.466], "hse06_shift_of_the_spectrum_ev": 0.244, "each_cells_refractive_index": [4.659, 4.744, null, 4.503, 4.837, 4.863], "notes_on_the_results": {"why_null": "Values of refractive_index and each_cells_refractive_index that aren't known to be sound are left out. Values of youngs_modulus_gpa and reuss_lower_bound_on_youngs_modulus_gpa that aren't known to be sound are left out.", "remarks": ["Cell 3 gave no response to a field. As VASP had left it, its gap in r²SCAN is under 0.25 eV on the spectrum's finer mesh, which is too narrow for a finite field, and its response is left out.", "HSE06's highest filled and lowest empty levels at Γ may be a defect's.", "HSE06's shift is how much further apart it puts the six levels on each side of the gap, on average, than r²SCAN does.", "Tauc's line is fitted to the cells' mean r²SCAN spectrum of independent electrons, raised by HSE06's shift, where α is 100,000 to 400,000 cm⁻¹.", "The cells that have a spectrum have a mean density of 5.543 g/cm³."]}, "run_times": ["melt and quench on a learned NEP in LAMMPS, and an anneal on PET-MAD-S 1.6, 6 runs (100 atoms): 966 to 2,487 s each on 4 vCPUs (AMD EPYC).", "r²SCAN+rVV10 relaxation in our DFT code, 6 runs (100 atoms): 86 to 135 s each on 8 vCPUs (AMD EPYC).", "r²SCAN optical spectrum and HSE06 levels in our DFT code, 6 runs (100 atoms): 116 to 200 s each on 16 vCPUs (AMD EPYC, Intel Xeon)."]}